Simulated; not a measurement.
{"formula": "LiVO2F2", "space_group": "P2_1/m", "property": "electric field gradients and quadrupole couplings", "method": {"name": "r²SCAN", "program": "dft", "known_error": "In our tests on 74 crystals, 83 quadrupole couplings of various elements lay typically 10% from the measured ones, and within 25% four times in five, though small ones can be far off."}, "notes": ["The gradients are for atoms at rest. Vzz is the tensor's principal value of largest size. A coupling is the size of eQVzz/h, for the isotope's tabulated quadrupole moment Q (Stone, IAEA, INDC(NDS)-0833, 2021). A site's number counts its element's sites in the structure's order.", "The remaining notes are on the crystal's structure and ground state.", "In our tests on thirteen oxides of pentavalent V, the gap in r²SCAN was from 13% narrower than the measured one to 30% wider, and more often wider."], "caution": "Some of these results are doubtful; see the notes after them.", "values": {"sites": {"Li": {"Vzz_1e21_V_per_m2": 0.119, "asymmetry": 0.29, "isotope": "7Li", "quadrupole_coupling_size_MHz": 0.115, "highest_NQR_line_MHz": 0.058}, "V": {"Vzz_1e21_V_per_m2": 6.03, "asymmetry": 0.91, "Vzz_axis": "at 89° to its shortest bond (to O)", "isotope": "51V", "quadrupole_coupling_size_MHz": 7.58, "highest_NQR_line_MHz": 1.48}, "O1": {"Vzz_1e21_V_per_m2": 1.85, "asymmetry": 0.17, "isotope": "17O", "quadrupole_coupling_size_MHz": 1.14, "highest_NQR_line_MHz": 0.341}, "O2": {"Vzz_1e21_V_per_m2": -4.25, "asymmetry": 0.98, "isotope": "17O", "quadrupole_coupling_size_MHz": 2.63, "highest_NQR_line_MHz": 0.698}, "F1": {"Vzz_1e21_V_per_m2": 8.04, "asymmetry": 0.01}, "F2": {"Vzz_1e21_V_per_m2": 8.45, "asymmetry": 0.4}}}, "structure": {"cell": {"a": 6.152, "b": 3.461, "c": 6.604, "beta": 111.29}, "sites": [["Li", "2e", 0.1636, 0.25, 0.1982], ["V", "2e", 0.3473, 0.25, 0.7648], ["O", "2e", 0.1937, 0.25, 0.5143], ["O", "2e", 0.5998, 0.25, 0.1525], ["F", "2e", 0.1077, 0.25, 0.8839], ["F", "2e", 0.6441, 0.25, 0.7457]], "relaxed_in": "r²SCAN", "starting_structure": "a calculated one from the Materials Project"}, "ground_state": {"method": "r²SCAN", "program": "dft", "energy_above_hull_meV_per_atom": 21, "magnetic_order": "none"}, "notes_on_the_results": {"notes": ["By Löwdin's projections, V's d orbitals hold 3.14 electrons, and dxy + dx²−y² − (dxz + dyz)/2 − dz² is +0.28, with z along the axis of Vzz. These counts move charge from anions to cations, so they compare only between sites with like neighbours, and to about 0.03 electron. A positive imbalance makes Vzz more positive, but uneven p orbitals, which aren't counted, often outweigh it.", "Where the asymmetry is near 1, Vzz's sign and axis say little.", "The remaining notes are on the crystal's structure and ground state.", "The crystal lies 21 meV per atom above another structure of this formula, one from our own calculations in space group Pc."]}, "run_times": {"this_property": ["r²SCAN single point with electric field gradients (12 atoms, 300 k-points): 28 s on 4 vCPUs (Intel Xeon).", "r²SCAN single point (12 atoms, 300 k-points): 31 s on 4 vCPUs (Intel Xeon).", "Together these used 3.9 vCPU-minutes."]}}